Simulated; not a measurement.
{"formula": "La8FeNi2", "space_group": "C2/m", "property": "magnetic ground state among collinear orders", "method": {"name": "r²SCAN", "program": "dft", "known_error": "On metals of V to Ni other than oxides and halides in our tests, it told rightly whether a magnet has a net moment or is an antiferromagnet in 82 of 96, made strong magnets' net moments 14% too large on average, and gave moments to 13 of 22 that have no magnetic order. Its competing phases and elements may have used any of our builds. Put on one zero, their energies agreed within 0.13 meV per atom in nine of ten, but about one magnetic run in fifty ended in another state."}, "notes": ["The moments are spins alone, and a site's is that within a sphere whose radius is about 0.4 of its atom's shortest bond.", "A label such as La1 counts that element's sites, in the structure's order.", "r²SCAN puts the magnetic metals Cr, Fe and Co too low in energy beside many of their compounds, so one that has been made can seem unstable, most of all where that element is among its competing phases.", "Plain r²SCAN's moments in the antiferromagnetic metals that we tested were about right where the measured ones are large, but 1 to 2 μB too high where those are about 2 μB or less. Plain r²SCAN also gives moments, small or large, to many metals that have no magnetic order."], "caution": "Some of these results are doubtful; see the notes after them.", "values": {"magnetic_order": "antiferromagnetic", "kind_of_order_is_decided_in_this_method": true, "net_moment_μB_per_formula_unit": 0.0, "site_moments_μB": {"La1": [0.08, -0.08], "Fe": [0.6, -0.6], "Ni": [0.05, -0.05]}, "list_of_orders": [{"order": "the ground state's order (spins opposed in all of the Fe–Fe pairs at 7.34 Å, none at 7.37 Å and none at 7.41 Å)", "energy_meV_per_magnetic_atom": -15.0}, {"order": "spins opposed in none of the Fe–Fe pairs at 7.34 Å, none at 7.37 Å and all at 7.41 Å (0.3 μB on Fe)", "energy_meV_per_magnetic_atom": -4.3}, {"order": "parallel spins (1.0 μB on Fe)", "energy_meV_per_magnetic_atom": 0}, {"order": "spins opposed in all of the Fe–Fe pairs at 7.34 Å, all at 7.37 Å and half at 7.41 Å (0.3 μB on Fe)", "energy_meV_per_magnetic_atom": 29}]}, "structure": {"cell": {"a": 13.091, "b": 7.335, "c": 7.28, "beta": 89.87}, "sites": [["La", "4i", 0.2019, 0, 0.8868], ["La", "4i", 0.2857, 0, 0.4051], ["La", "8j", 0.0373, 0.2535, 0.2525], ["Fe", "2a", 0, 0, 0], ["Ni", "4i", 0.0989, 0, 0.5568]], "relaxed_in": "r²SCAN", "starting_structure": "a calculated one from the Alexandria database"}, "ground_state": {"method": "r²SCAN", "program": "dft", "energy_above_hull_meV_per_atom": 120}, "notes_on_the_results": {"notes": ["By their coarse meshes of k-points, the list's energies can be several meV off.", "Spins are opposed in all of the Fe–Fe pairs at 7.28 Å and in none at 7.33 Å. The spins form alternating (001) layers, 7.3 Å apart.", "This is the lowest state found from 11 collinear starts. The list's distances and energies, per Fe, are from rougher runs with fewer k-points, on the structure relaxed from parallel spins. With the two compared states relaxed and with the full k-points, this state lies 36 meV per Fe below parallel spins. The list leaves out further states, from +32 up.", "This order ends lower than in the list, after a relaxation that strains the crystal by up to 2.6% and shifts atoms by up to 0.08 Å."]}}